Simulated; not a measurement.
{"film": "amorphous In–Ga–Zn oxide (In:Ga:Zn = 3:1:2)", "defect": "an added water molecule", "series": "Water molecules in amorphous In–Ga–Zn oxide (In:Ga:Zn = 3:1:2), from site to site", "method": "Plane-wave PAW DFT in our DFT code, at the one k-point (¼, ¼, ¼) and at the film's own fixed lattice. r²SCAN found the structures, with the middle of a smooth cutoff at 330 eV in the searches and then at 540 eV. HSE06, DD-PBE0 and HISS are single points at those structures, at 510 eV. DD-PBE0 has 1/ε∞ = 0.26 of exact exchange, by the film's calculated ε∞, and HISS is a double range-separated hybrid. An even number of electrons was relaxed without spin, and then tested for a lower magnetic state in r²SCAN, but not in the hybrids. \"HSE06, relaxed\" is no single point, but has each structure converged again in HSE06. At each charge DFT relaxed starting structures about the site. Where a first round of those gave a form of the wanted sort, with an even number of electrons, a learned potential proposed more. The lowest form of that sort was taken, which needn't be the lowest in the cell. Where hops were searched, it then settled, step by step, into any lower minimum that it reaches with its charge kept, either over less than 0.2 eV or, if that minimum is no hop away, by a way no higher than its lowest hop. The film wasn't annealed about it. Only the neutral molecule was searched, whole or split into two hydroxyls. For those, each H in turn was also tried on every O within 6 Å of the chosen one, so they needn't be neighbours. The first starts lay within about 3.5 Å of the chosen O, and were followed wherever they relaxed to. No dispersion correction was added, which would lower a molecule's energy in the film. Its turning and rattling are treated as harmonic vibrations, which is crude in a wide void. A formation energy counts from the free molecule at rest. The edges are from a 2×2×2 mesh through Γ. Electrons that spread over more than a quarter of the atoms are the band's, and give no value. Atoms' charges and spins, lengths and harmonic wavenumbers are r²SCAN's, the last with all but the defect's own atoms held. A free energy adds the ideal gases, those atoms' modes and an O₂'s spin states, less the chosen O's three modes for each O of the film that those atoms include or replace, and no other change in the film's vibrations or edges. To see whether the glass itself had relaxed, each of r²SCAN's forms was undone and relaxed, which can miss a gain. A form one hop away wasn't, and may include one. It's the end of a hop that was recorded, and others may end lower. In, Ga and Zn count as bonded to O, F or N within 2.65, 2.35 and 2.5 Å, and to Cl within 0.35 more. Two anions are bonded within 2.1 Å, or 2.3 with Cl. A metal's count of O leaves out an added O₂. Its bond to O is broken or made if it passes that length by 0.15 Å on both sides. Coordinates are in Å from the middle of the defect's anions, or from the O that has most of a lone hole, as are a form's distances to the chosen site and to other forms. The film's change leaves out any atom that is added or taken out, with its bonds.", "film's_making": "The film is modelled by 7 cubic, periodic and stoichiometric cells of 168 atoms, with no surface and no hydrogen of their own. A learned potential cooled each from a melt, at 10 K/ps from 1,900 to 700 K, at no pressure. 1 more of this film's cells was dropped for beginning to crystallise. r²SCAN relaxed the cells to zero pressure, though a cube keeps a shear stress of about 1 GPa, and aged them: it put a vacancy (neutral, and +2) or a proton at each O, or a hydride beside each metal atom, relaxed, undid that and relaxed again, and kept any form that was over 0.04 eV lower with no O–O or metal–metal bond. A wider search can still find lower ones. A sputtered or ALD film isn't made so, and its structure may differ.", "known_errors": "At 30 sites of ten such defects in three compositions, r²SCAN's search was repeated with up to twice the starts and other random shakes. Of their 55 forms, 51 kept their energy within 0.05 eV. The other four differed by 0.3 to 0.5 eV (20 to 35% of r²SCAN's mean gap), two each way, so a search can miss a lower form. In cells four times as large, relaxed again in r²SCAN at the lower cutoff and with no new search, 55 formation energies moved by 0.13 eV, and 39 levels by 0.12 (root mean squares; both about 9% of that gap). Those of charged added O, of two holes and of two trapped electrons moved by up to 0.5. At the same structures, 16 r²SCAN levels differed in VASP by 0.04 eV, and 47 formation energies by 0.08 (root mean squares; 3 and 6% of that gap).", "lab_check": "No energy or level of this defect in an amorphous film was compared with a measurement, so those and their trends with composition are unchecked. In crystals, the enthalpies of making Zn(OH)₂, GaOOH and In(OH)₃ from their metals' oxides and water vapour were compared with measured ones, at 298 K and with r²SCAN's harmonic modes. HSE06's were 20% off (0.14 eV for each H₂O; a root mean square), within our bar of 0.2 eV, DD-PBE0's 19%, HISS's 18% and r²SCAN's 6%. HSE06's changes between metals were off by 97% of the measured changes (0.2 eV), which misses our bar of 50%, mostly as it binds GaOOH's water too weakly. The other hybrids' were about as far off, and r²SCAN's by 25%.", "cell": {"atoms": "In36 Ga12 Zn24 O96", "side_Å": 12.97, "film's_density_g/cm³": 6.19}, "site": "cell 1, site 106, an O that was chosen beside its cell's widest void", "cell's_gap_eV": {"r²SCAN": 0.98, "HSE06": 2.08, "DD-PBE0": 2.86, "HISS": 2.97, "HSE06, relaxed": 2.13}, "charges": [{"charge": "0", "starting_structures": "171", "it_is": "two hydroxyls", "its_anions": [{"atom": "O", "its_metals_(and_how_many_O_each_has)": "Zn at 2.05 Å (5 O), In at 2.23 Å (6 O), In at 2.36 Å (6 O)", "Bader_charge_e": -1.26}, {"atom": "O", "its_metals_(and_how_many_O_each_has)": "In at 2.07 Å (5 O), In at 2.15 Å (6 O)", "Bader_charge_e": -1.29}], "hydrogen": [{"nearest_O_Å": 0.994, "next_O_Å": 1.54, "between_those_O_Å": 2.51, "nearest_O's_metals": "In at 2.07 Å (5 O), In at 2.15 Å (6 O)", "other_H_Å": 6.757, "Bader_charge_e": 0.62}, {"nearest_O_Å": 0.969, "next_O_Å": 2.22, "between_those_O_Å": 3.16, "nearest_O's_metals": "Zn at 2.05 Å (5 O), In at 2.23 Å (6 O), In at 2.36 Å (6 O)", "other_H_Å": 6.757, "Bader_charge_e": 0.56}], "from_the_chosen_site_Å": 3.0, "film's_change": {"furthest_move": "O by 0.89 Å", "move_over_0.5_Å": "2 O", "bonds_made": "2 In–O and 1 Zn–O"}, "atoms_within_3.5_Å_xyz": "O -0.33 -0.70 0.29; Ga 0.03 0.45 1.63; In 1.15 -2.06 -0.26; O 1.19 1.81 1.06; In -1.98 -1.28 -0.81; O 2.58 -0.79 0.90; O -2.58 0.79 -0.90; O -1.45 1.46 2.15; O 1.21 -1.76 -2.32; O 0.43 -0.70 3.06; O -1.46 -0.57 -2.78; H 2.50 -1.28 1.73; In 0.86 3.12 -0.67; O -0.82 -3.23 -0.99", "its_own_atoms'_wavenumbers_cm⁻¹": [3653, 3038, 1300, 926, 886, 708, 497, 473, 465, 303, 265, 191], "formation_energy_eV": {"r²SCAN": -0.8, "HSE06": -0.56, "DD-PBE0": -0.6, "HISS": -0.85, "HSE06, relaxed": -0.58}, "to_add_for_a_free_energy_eV": {"against": "0.01 bar of H₂O", "100 °C": 0.84}, "lowest_form_of_the_other_sort": {"it_is": "a whole molecule", "its_anions": [{"atom": "O", "its_metals_(and_how_many_O_each_has)": "In at 2.30 Å (6 O)", "Bader_charge_e": -1.26}], "hydrogen": [{"nearest_O_Å": 0.986, "next_O_Å": 1.86, "between_those_O_Å": 2.75, "nearest_O's_metals": "In at 2.30 Å (6 O)", "other_H_Å": 1.526, "Bader_charge_e": 0.62}, {"nearest_O_Å": 0.993, "next_O_Å": 1.68, "between_those_O_Å": 2.65, "nearest_O's_metals": "In at 2.30 Å (6 O)", "other_H_Å": 1.526, "Bader_charge_e": 0.61}], "from_the_chosen_site_Å": 2.34, "film's_change": {"furthest_move": "O by 0.23 Å"}, "atoms_within_3.5_Å_xyz": "O 0.00 0.00 0.00; H -0.39 0.61 0.67; H -0.59 0.17 -0.78; In 2.10 0.73 -0.57; O -0.10 -0.84 2.41; O -1.72 0.79 -1.86; O -1.50 2.05 1.04; O 1.27 0.43 -2.44; Ga 1.37 -1.78 1.76; O 2.58 -0.48 1.20; O 0.78 2.75 -0.68; O -2.95 -0.74 0.27; O 1.01 -2.89 0.35; In -1.95 -1.67 1.84; In -0.15 2.12 -2.43; In -3.07 1.33 -0.14", "its_own_atoms'_wavenumbers_cm⁻¹": [3359, 3151, 1653, 995, 912, 540, 328, 317, 191], "formation_energy_eV": {"r²SCAN": -0.55, "HSE06": -0.23, "DD-PBE0": -0.25, "HISS": -0.38, "HSE06, relaxed": -0.23}, "to_add_for_a_free_energy_eV": {"against": "0.01 bar of H₂O", "100 °C": 0.86}}}], "two_hydroxyls_over_the_whole_molecule_eV": {"r²SCAN": -0.25, "HSE06": -0.33, "DD-PBE0": -0.35, "HISS": -0.47, "HSE06, relaxed": -0.35}, "note_on_the_runs": "A run of rough relaxations has up to four, with the time of all and the steps of the longest.", "run_times": ["rough r²SCAN relaxations of a search, in our DFT code, 46 runs (168 to 171 atoms): 69 to 1,817 s each on 4 vCPUs (AMD EPYC, Intel Xeon).", "relaxations with a learned potential, and not DFT (171 atoms): 7 s on one shared H100.", "r²SCAN relaxation and single point, in our DFT code, 2 runs (171 atoms): 588 to 621 s each on 8 vCPUs (Intel Xeon).", "single points in HSE06, DD-PBE0, HISS, with the search for lower states, in our DFT code, 2 runs (171 atoms): 45 to 52 s each on one H100.", "HSE06 relaxation and single point, in our DFT code, 2 runs (171 atoms): 26 to 29 s each on one H100.", "r²SCAN force constants by finite differences, in our DFT code, 3 runs (168 to 171 atoms): 467 to 1,450 s each on 8 vCPUs (Intel Xeon).", "the molecule H₂O in each method, with its modes, in our DFT code (3 atoms): 463 s on 8 vCPUs (Intel Xeon).", "rough r²SCAN relaxations of a search, in our DFT code (168 atoms): 13 s on one H200.", "r²SCAN relaxation and single point, in our DFT code (168 atoms): 13 s on one H200.", "single points in HSE06, DD-PBE0, HISS, with the search for lower states, in our DFT code (168 atoms): 37 s on one H200.", "HSE06 relaxation and single point, in our DFT code (168 atoms): 23 s on one H200.", "single points in r²SCAN, HSE06, DD-PBE0, HISS, with the search for lower states, in our DFT code (168 atoms): 118 s on one H200.", "single points in HSE06, with the search for lower states, in our DFT code (168 atoms): 37 s on one H200."]}